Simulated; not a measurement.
{"formula": "VCrB4", "space_group": "I-4m2", "property": "Bader charges", "method": {"name": "r²SCAN, with Bader's analysis of the density", "program": "our DFT code", "known_error": "In our tests on over 100 crystals, our DFT code's and VASP's mean charges of an element differed by 0.01 e in the median, and by about 0.3 e at most, in perchlorates, where our DFT code's match a calculation with all the electrons."}, "notes": ["A Bader charge is not an oxidation state: in a salt it's usually smaller, and in an alloy it also counts how the atoms share the space.", "Our own script averages the atoms' charges, and gives any maximum of the density on a bond between two like atoms of a non-metal or metalloid to those atoms.", "Electrons between the atoms, as in an electride, count as an atom's unless the density has a maximum there.", "The remaining notes are on the crystal's structure and ground state.", "r²SCAN puts the magnetic metals Cr, Fe and Co too low in energy beside many of their compounds, so one that has been made can seem unstable, most of all where that element is among its competing phases.", "r²SCAN can give a metal moments that are too large, or that the real one lacks, and can choose the wrong order."], "caution": "The crystal's structure or ground state is in some doubt; see the notes after the results.", "structure": {"cell": {"a": 3.005, "c": 10.32}, "sites": [["V", "2a", 0, 0, 0], ["Cr", "2c", 0, 0.5, 0.25], ["B", "4e", 0, 0, 0.4165], ["B", "4f", 0, 0.5, 0.6674]], "relaxed_in": "r²SCAN", "starting_structure": "a calculated one from the Alexandria database"}, "values": {"mean_charges_e": {"V": 1.32, "Cr": 1.13, "B": -0.61}, "mean_basin_volumes_Å3": {"V": 8.0, "Cr": 8.1, "B": 7.6}}, "ground_state": {"method": "r²SCAN", "program": "our DFT code", "energy_above_hull_meV_per_atom": 16, "magnetic_order": "antiferromagnetic", "kind_of_order_is_decided_in_this_method": false}, "notes_on_the_results": {"notes": ["The remaining notes are on the crystal's structure and ground state.", "Another structure of this formula, one from the Materials Project in space group P6/mmm, lies 16 meV per atom below the crystal.", "The magnetic order is undecided, since the lowest states are too close to rank with confidence.", "In its magnetic order, a distortion shifts atoms by up to 0.01 Å, which is averaged out in the structure that is given."]}, "run_times": {"this_property": ["Our DFT code, r²SCAN single point with Bader charges (24 atoms, 576 k-points, spin-polarised): 60 s on 16 vCPUs (Intel Xeon)."]}}